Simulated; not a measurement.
{"formula": "C11H16Cl4", "space_group": "P2_1", "property": "Bader charges", "method": {"name": "r²SCAN+rVV10, with Bader's analysis of the density", "program": "our DFT code", "known_error": "In our tests on over 100 crystals, our DFT code's and VASP's mean charges of an element differed by 0.01 e in the median, and by about 0.3 e at most, in perchlorates, where our DFT code's match a calculation with all the electrons."}, "notes": ["Sites are numbered by element in the order of the structure's list, and are given only where an element's atoms differ by 0.05 e or more.", "A Bader charge is not an oxidation state: in a salt it's usually smaller, and in an alloy it also counts how the atoms share the space.", "Our own script averages the atoms' charges, and gives any maximum of the density on a bond between two like atoms of a non-metal or metalloid to those atoms.", "The remaining notes are on the crystal's structure and ground state.", "In a crystal of molecules, the gap in r²SCAN+rVV10 was typically 35 to 45% narrower than by G₀W₀ in our tests."], "structure": {"cell": {"a": 6.524, "b": 9.999, "c": 9.733, "beta": 95.9}, "sites": [["C", "2a", 0.0317, 0.0002, 0.481], ["C", "2a", 0.0863, 0, 0.3347], ["C", "2a", 0.0774, 0.8708, 0.2557], ["C", "2a", 0.1536, 0.1117, 0.2792], ["C", "2a", 0.198, 0.5013, 0.501], ["C", "2a", 0.2001, 0.9922, 0.0533], ["C", "2a", 0.2241, 0.1216, 0.1385], ["C", "2a", 0.2292, 0.8695, 0.1468], ["C", "2a", 0.3067, 0.1173, 0.8458], ["C", "2a", 0.3008, 0.8678, 0.8426], ["C", "2a", 0.3343, 0.9914, 0.9325], ["H", "2a", 0.079, 0.3544, 0.7938], ["H", "2a", 0.0416, 0.989, 0.0021], ["H", "2a", 0.0955, 0.9118, 0.5365], ["H", "2a", 0.0957, 0.0889, 0.5355], ["H", "2a", 0.1443, 0.1251, 0.8056], ["H", "2a", 0.1389, 0.8639, 0.8003], ["H", "2a", 0.1098, 0.7871, 0.3273], ["H", "2a", 0.1646, 0.203, 0.3401], ["H", "2a", 0.1425, 0.2042, 0.0825], ["H", "2a", 0.2093, 0.7773, 0.0867], ["H", "2a", 0.3498, 0.2073, 0.9048], ["H", "2a", 0.3372, 0.7755, 0.8991], ["H", "2a", 0.3989, 0.112, 0.7586], ["H", "2a", 0.3957, 0.8733, 0.7568], ["H", "2a", 0.3867, 0.1518, 0.1504], ["H", "2a", 0.3866, 0.8695, 0.1976], ["Cl", "2a", 0.2306, 0.5024, 0.3193], ["Cl", "2a", 0.3204, 0.6458, 0.5778], ["Cl", "2a", 0.3277, 0.3566, 0.5739], ["Cl", "2a", 0.3887, 0.4885, -0.0048]], "relaxed_in": "r²SCAN+rVV10", "starting_structure": "a measured one from the Crystallography Open Database"}, "values": {"mean_charges_e": {"C": 0.05, "H": 0.03, "Cl": -0.24}, "charges_of_unlike_sites_e": {"C1": 0.05, "C2": -0.03, "C3": 0.02, "C4": -0.05, "C5": 0.36, "C6": 0.05, "C7": 0.01, "C8": 0.02, "C9": -0.02, "C10": -0.01, "C11": 0.13, "H1": 0.02, "H2": 0.01, "H3": 0.05, "H4": 0.06, "H5": 0.03, "H6": 0.03, "H7": 0.01, "H8": 0.03, "H9": 0.02, "H10": 0.0, "H11": 0.04, "H12": 0.04, "H13": 0.02, "H14": 0.02, "H15": 0.03, "H16": 0.02, "Cl1": -0.21, "Cl2": -0.19, "Cl3": -0.2, "Cl4": -0.36}, "mean_basin_volumes_Å3": {"C": 8.4, "H": 6.6, "Cl": 29.1}}, "ground_state": {"method": "r²SCAN+rVV10", "program": "our DFT code", "energy_above_hull_meV_per_atom": 109, "magnetic_order": "none"}, "notes_on_the_results": {"notes": ["The remaining notes are on the crystal's structure and ground state.", "Its volume ends 9% smaller and its cell's c ends 9% shorter than in the measured structure from which it began. The calculation leaves out thermal and zero-point expansion."]}, "run_times": {"this_property": ["Our DFT code, r²SCAN+rVV10 single point with Bader charges (62 atoms, 60 k-points): 34 s on 16 vCPUs (AMD EPYC)."]}}